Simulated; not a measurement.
{"formula": "NiCuSn4", "space_group": "P4/mmm", "property": "electric field gradients and quadrupole couplings", "method": {"name": "r²SCAN", "program": "our DFT code", "known_error": "In our tests on 74 crystals, 83 quadrupole couplings of various elements lay typically 10% from the measured ones, and within 25% four times in five, though small ones can be far off."}, "notes": ["The gradients are for atoms at rest. Vzz is the tensor's principal value of largest size. A coupling is the size of eQVzz/h, for the isotope's tabulated quadrupole moment Q (Stone, IAEA, INDC(NDS)-0833, 2021).", "Spin–orbit coupling is left out, which can move the gradients at and beside Sn. In our tests it moved some heavy elements' by next to nothing, and Bi's in Bi₂Se₃ by over half.", "The gradient at Ni is less sure than the known error says. In our repeats of gradients over 0.3 × 10²¹ V/m² that passed our other checks, our DFT code's and VASP's sizes differed by over a quarter at 17 of 48 sites of Ni and 12 of 44 of Ir, against 4% of all others.", "The remaining notes are on the crystal's structure and ground state.", "r²SCAN puts grey tin, the reference for Sn, about 0.1 eV per atom too far below white tin, the metal (against the real difference in Mehl et al., arXiv:2010.07168). So a metal's formation energy can be about 0.1 eV too high for each Sn atom, as our fit to measured intermetallics also finds, with a wide scatter. That changes its energy above the hull only where elemental Sn is a competing phase."], "caution": "Some of these results are doubtful; see the notes after them.", "values": {"sites": {"Ni": {"Vzz_1e21_V_per_m2": -0.66, "asymmetry": 0.0, "isotope": "61Ni", "quadrupole_coupling_size_MHz": 2.59, "highest_NQR_line_MHz": 1.3}, "Cu": {"Vzz_1e21_V_per_m2": 0.1, "asymmetry": 0.0, "Vzz_axis": "along c", "isotope": "63Cu", "quadrupole_coupling_size_MHz": 0.54, "highest_NQR_line_MHz": 0.27}, "Sn": {"Vzz_1e21_V_per_m2": 3.64, "asymmetry": 0.98}}}, "structure": {"cell": {"a": 4.468, "c": 6.337}, "sites": [["Ni", "1a", 0, 0, 0], ["Cu", "1d", 0.5, 0.5, 0.5], ["Sn", "4i", 0, 0.5, 0.2443]], "relaxed_in": "r²SCAN", "starting_structure": "a calculated one from the Alexandria database"}, "ground_state": {"method": "r²SCAN", "program": "our DFT code", "energy_above_hull_meV_per_atom": 69, "magnetic_order": "none"}, "notes_on_the_results": {"notes": ["At Cu, a coarser mesh of k-points changes the gradient by 8%.", "By Löwdin's projections, Cu's d orbitals hold 9.72 electrons, and dxy + dx²−y² − (dxz + dyz)/2 − dz² is +0.01, with z along the axis of Vzz. These counts move charge from anions to cations, so they compare only between sites with like neighbours, and to about 0.03 electron. A positive imbalance makes Vzz more positive, but uneven p orbitals, which aren't counted, often outweigh it.", "At Ni and Sn, a coarser mesh of k-points may change the gradient by up to a quarter, or by 0.04 × 10²¹ V/m² where it is small.", "Where the asymmetry is near 1, Vzz's sign and axis say little."]}, "run_times": {"this_property": ["Our DFT code, r²SCAN single point with electric field gradients (6 atoms, 2,916 k-points): 13 s on 16 vCPUs (AMD EPYC).", "Our DFT code, r²SCAN single point with electric field gradients (6 atoms, 1,372 k-points): 24 s on 4 vCPUs (AMD EPYC).", "Our DFT code, r²SCAN single point (6 atoms, 720 k-points): 19 s on 4 vCPUs (AMD EPYC).", "Together these used 6.3 vCPU-minutes."]}}